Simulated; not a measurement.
{"formula": "Zr3Ir2Cu", "space_group": "Cmmm", "property": "Bader charges", "method": {"name": "r²SCAN, with Bader's analysis of the density", "program": "our DFT code", "known_error": "In our tests on over 100 crystals, our DFT code's and VASP's mean charges of an element differed by 0.01 e in the median, and by about 0.3 e at most, in perchlorates, where our DFT code's match a calculation with all the electrons."}, "notes": ["Sites are numbered by element in the order of the structure's list, and are given only where an element's atoms differ by 0.05 e or more.", "A Bader charge is not an oxidation state: in a salt it's usually smaller, and in an alloy it also counts how the atoms share the space.", "Our own script averages the atoms' charges, and gives any maximum of the density on a bond between two like atoms of a non-metal or metalloid to those atoms.", "Electrons between the atoms, as in an electride, count as an atom's unless the density has a maximum there.", "The values leave out spin–orbit coupling."], "structure": {"cell": {"a": 4.616, "b": 13.912, "c": 6.606}, "sites": [["Zr", "4k", 0, 0, 0.2522], ["Zr", "8n", 0, 0.3333, 0.2504], ["Ir", "2b", 0.5, 0, 0], ["Ir", "2c", 0.5, 0, 0.5], ["Ir", "4i", 0, 0.1638, 0], ["Cu", "4j", 0, 0.174, 0.5]], "relaxed_in": "r²SCAN", "starting_structure": "a calculated one from the Alexandria database"}, "values": {"mean_charges_e": {"Zr": 1.61, "Ir": -1.94, "Cu": -0.95}, "charges_of_unlike_sites_e": {"Zr1": 1.65, "Zr2": 1.59, "Ir1": -1.62, "Ir2": -2.28, "Ir3": -1.92}, "mean_basin_volumes_Å3": {"Zr": 13.4, "Ir": 24.3, "Cu": 17.2}}, "ground_state": {"method": "r²SCAN", "program": "our DFT code", "energy_above_hull_meV_per_atom": 96, "magnetic_order": "none"}, "run_times": {"this_property": ["Our DFT code, r²SCAN single point with Bader charges (12 atoms, 432 k-points): 15 s on 16 vCPUs (AMD EPYC)."]}}